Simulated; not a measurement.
{"formula": "DyPtSb", "space_group": "F-43m", "property": "surface energy and band edges", "of": {"face": "(1 1 1)", "terminations": ["Sb, with Pt at 0.95 Å beneath it as cut", "Dy, with Pt at 0.95 Å beneath it as cut"]}, "method": {"name": "r²SCAN on a slab", "program": "our DFT code"}, "notes": ["The cut breaks 16.1 Dy–Sb (3.28 Å), 5.4 Dy–Pt (2.84 Å) and 5.4 Pt–Sb (2.84 Å) bonds per nm², for the two new faces together.", "The slab's two sides differ, so its energy and stress are their means, and any pair of numbers is in the order of the terminations.", "The slab is bare and stoichiometric. A learned potential (PET-OMat) chose its cut.", "The values leave out spin–orbit coupling.", "The remaining notes are on the crystal's structure and ground state.", "Dy is calculated as trivalent, with its 4f electrons held in the core, so their moment and levels are left out. Its PAW file is pslibrary's, regenerated with an added f projector that was set by agreement with VASP.", "The ground state's band edges weren't searched for again with spin–orbit coupling, so its gap with that may be too wide. The ground state's two gaps alone don't show whether spin–orbit coupling has inverted the bands.", "With spin–orbit coupling a gap in r²SCAN is usually too narrow, unless the bands are inverted, so it needn't be nearer the real one than the gap without.", "The ground state's values with spin–orbit coupling are our DFT code's without it, plus the changes that VASP finds in r²SCAN, since our DFT code can't add it with our PAW files that hold 4f electrons in the core."], "caution": "Some of these results are doubtful; see the notes after them.", "structure": {"cell": {"a": 6.568}, "sites": [["Dy", "4a", 0, 0, 0], ["Pt", "4c", 0.25, 0.25, 0.25], ["Sb", "4b", 0.5, 0.5, 0.5]], "relaxed_in": "r²SCAN", "starting_structure": "a calculated one from the Materials Project", "slab": {"atoms": 18, "thickness_A": 22.8, "surface_cell": {"a": 4.64, "b": 4.64, "gamma": 120.0}}}, "values": {"mean_surface_energy_J_per_m2": null, "ionisation_energy_eV": null, "electron_affinity_eV": null}, "ground_state": {"method": "r²SCAN", "program": "our DFT code", "energy_above_hull_meV_per_atom": 0, "magnetic_order_without_4f_moments": "none"}, "notes_on_the_results": {"notes": ["As cut, the slab has an electric field inside, from a polar cut or from charge that passes between its sides, and it wasn't relaxed. Another termination of this face needn't have one. Such a field tilts a slab's levels, and makes its energy depend on its thickness. So its figures are unreliable, and none is given as a value.", "The remaining notes are on the crystal's structure and ground state.", "Without spin–orbit coupling, a narrow gap in r²SCAN of a compound of Sb, Te, Hg or Tl can be too wide as well as too narrow."], "on_the_method": {"known_error": "None applies, since it gives no value."}}, "run_times": {"this_property": ["The learned potential PET-OMat, first guess at the structure, which DFT may not use (3 atoms): 8 s on 4 vCPUs (AMD EPYC).", "The learned potential PET-OMat, screening and relaxations of candidate slabs, 4 runs (at most 128 atoms): from 21 s (1 face) to 74 s (8 faces) on 16 vCPUs (AMD EPYC), summing to 2.7 min.", "Our DFT code, r²SCAN relaxation in a fixed cell, 17 runs (cell with vacuum): from 15 s (15 atoms, 25 k-points, 6 steps) to 4.2 min (66 atoms, 20 k-points, 4 steps) on 16 vCPUs (AMD EPYC), summing to 24 min.", "Our DFT code, r²SCAN single point, 22 runs: from 24 s (18 atoms, 144 k-points, cell with vacuum) to 7.3 min (66 atoms, 42 k-points, cell with vacuum) on 16 vCPUs (AMD EPYC), summing to 52 min.", "Our DFT code, r²SCAN single point, 16 runs: from 14 s (3 atoms, 441 k-points) to 91 s (3 atoms, 3,024 k-points) on 4 vCPUs (AMD EPYC), summing to 13 min.", "Our DFT code, r²SCAN single point with band energies, 4 runs (cell with vacuum): from 33 s (21 atoms, 49 k-points, bands at 28 k-points) to 6.4 min (66 atoms, 42 k-points, bands at 17 k-points) on 16 vCPUs (AMD EPYC), summing to 10 min.", "Our DFT code, r²SCAN single point with band energies, 2 runs (3 atoms, bands at 1 k-point): 5 s (6×6×6 k-mesh) and 5 s (7×7×7 k-mesh) on 4 vCPUs (AMD EPYC).", "Our DFT code, HSE06 single point, 5 runs: from 10 s (3 atoms, 6×6×6 k-mesh) to 84 min (30 atoms, 16 k-points, cell with vacuum) on 16 vCPUs (AMD EPYC), summing to 2.4 h.", "Our DFT code, HSE06 single point, 2 runs (48 atoms, 9 k-points, cell with vacuum): 56 to 73 min each on 32 vCPUs (AMD EPYC).", "Together these used 131 vCPU-hours.", "These runs were for 7 cuts of its faces together."]}}